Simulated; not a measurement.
{"series": "Reduction of W(V) with 1 × chloride, at a net charge of q, to W(IV), with a proton for each electron", "what_changes": "the net charge q, by protons", "about": "These values are gathered from the members' own records, and the series may have further members that aren't given here. A pair of members is compared in the methods that have both. The methods disagree on it if two put it in opposite orders, each by more than any stated margin, and it's otherwise too close to tell if one is within that margin. Signs are counted likewise. A percentage is null where the mean size is within the margin. Agreement between methods doesn't show that they're right.", "quantities": [{"quantity": "standard potential against the hydrogen electrode, in V, with 12 outer waters", "methods_and_checks": ["Single points in def2-TZVPD and SMD water, with any CCSD(T) in a local approximation (DLPNO) and near its basis limit, on B3LYP-D4's structures and vibrations of the lowest forms that a learned potential proposed, at 25 °C. Any CCSD(T) has ωB97M-V's outer waters. All methods share their arrangements, which scatter by about 6 kJ/mol a solute, so small differences between members may be chance. Against 76 potentials that were measured, or follow from measured constants, ωB97M-V's values with 12 outer waters were 0.20 V off on average (34% of their mean size), with a mean error of +0.12. The other methods' average misses were: PBE0-D3(BJ) 0.19, r²SCAN-D4 0.31, CCSD(T) 0.08 (on 12). Between like-charged cases that differ only in the ion or the ligand, the 104 changes were off by 35% of their measured mean size, and 96% of the 83 of 0.2 V or more had the right sign. Within one oxidation state, the 46 changes were off by 14% of their measured mean size, and 100% of the 35 of 0.2 V or more had the right sign. The check of ωB97M-V, whose marks were 0.3 V, 50% and 85%, was passed."], "members": [{"member": "q = 0", "note": "[WOCl(OH)₂(H₂O)₂] + H⁺ + e⁻ ⇌ [WCl(OH)₃(H₂O)₂].", "ωB97M-V": -0.55, "PBE0-D3(BJ)": -0.6, "r²SCAN-D4": -0.81}, {"member": "q = −1", "note": "[WOCl(OH)₃(H₂O)]⁻ + H⁺ + e⁻ ⇌ [WCl(OH)₄(H₂O)]⁻.", "ωB97M-V": -0.69, "PBE0-D3(BJ)": -0.74, "r²SCAN-D4": -0.95}], "agreement": {"margin": 0.05, "all methods": {"on_each_member's_sign": {"agree": 2, "disagree": 0}, "on_each_pair's_order": {"agree": 1, "disagree": 0}}, "PBE0-D3(BJ) against ωB97M-V": {"on_each_member's_sign": {"agree": 2, "disagree": 0}, "on_each_pair's_order": {"agree": 1, "disagree": 0}, "mean_difference": -0.05, "mean_absolute_difference_as_percent_of_the_mean_size": 8.1, "mean_absolute_difference_in_changes_between_members_as_percent_of_their_mean_size": 0.0}, "r²SCAN-D4 against ωB97M-V": {"on_each_member's_sign": {"agree": 2, "disagree": 0}, "on_each_pair's_order": {"agree": 1, "disagree": 0}, "mean_difference": -0.26, "mean_absolute_difference_as_percent_of_the_mean_size": 41.9, "mean_absolute_difference_in_changes_between_members_as_percent_of_their_mean_size": 0.0}}}, {"quantity": "standard potential against the hydrogen electrode, in V, with no outer waters", "methods_and_checks": ["Single points in def2-TZVPD and SMD water, with any CCSD(T) in a local approximation (DLPNO) and near its basis limit, on B3LYP-D4's structures and vibrations of the lowest forms that a learned potential proposed, at 25 °C. Each species' form was chosen by ωB97M-V, allowing for outer waters, and so needn't be its lowest without them, or in another method. Against 76 potentials that were measured, or follow from measured constants, ωB97M-V's values with no outer waters were 0.47 V off on average (83% of their mean size), with a mean error of +0.43. The other methods' average misses were: PBE0-D3(BJ) 0.36, r²SCAN-D4 0.27, LC-ωPBE-D3(BJ) 0.44, CCSD(T) 0.29 (on 12). Between like-charged cases that differ only in the ion or the ligand, the 104 changes were off by 29% of their measured mean size, and 99% of the 83 of 0.2 V or more had the right sign. Within one oxidation state, the 46 changes were off by 18% of their measured mean size, and 100% of the 35 of 0.2 V or more had the right sign. The check of ωB97M-V, whose marks were 0.3 V, 50% and 85%, was missed."], "members": [{"member": "q = 0", "note": "[WOCl(OH)₂(H₂O)₂] + H⁺ + e⁻ ⇌ [WCl(OH)₃(H₂O)₂].", "ωB97M-V": -0.57, "PBE0-D3(BJ)": -0.64, "r²SCAN-D4": -0.86, "LC-ωPBE-D3(BJ)": -0.51}, {"member": "q = −1", "note": "[WOCl(OH)₃(H₂O)]⁻ + H⁺ + e⁻ ⇌ [WCl(OH)₄(H₂O)]⁻.", "ωB97M-V": -0.84, "PBE0-D3(BJ)": -0.92, "r²SCAN-D4": -1.13, "LC-ωPBE-D3(BJ)": -0.79}], "agreement": {"margin": 0.05, "all methods": {"on_each_member's_sign": {"agree": 2, "disagree": 0}, "on_each_pair's_order": {"agree": 1, "disagree": 0}}, "PBE0-D3(BJ) against ωB97M-V": {"on_each_member's_sign": {"agree": 2, "disagree": 0}, "on_each_pair's_order": {"agree": 1, "disagree": 0}, "mean_difference": -0.075, "mean_absolute_difference_as_percent_of_the_mean_size": 10.6, "mean_absolute_difference_in_changes_between_members_as_percent_of_their_mean_size": 3.7}, "r²SCAN-D4 against ωB97M-V": {"on_each_member's_sign": {"agree": 2, "disagree": 0}, "on_each_pair's_order": {"agree": 1, "disagree": 0}, "mean_difference": -0.29, "mean_absolute_difference_as_percent_of_the_mean_size": 41.1, "mean_absolute_difference_in_changes_between_members_as_percent_of_their_mean_size": 0.0}, "LC-ωPBE-D3(BJ) against ωB97M-V": {"on_each_member's_sign": {"agree": 2, "disagree": 0}, "on_each_pair's_order": {"agree": 1, "disagree": 0}, "mean_difference": 0.055, "mean_absolute_difference_as_percent_of_the_mean_size": 7.8, "mean_absolute_difference_in_changes_between_members_as_percent_of_their_mean_size": 3.7}}}]}